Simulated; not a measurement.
{"material": "amorphous Ge₁₉Se₇₂S₉", "nominal_atomic_percent": {"Ge": 19.0, "S": 9.0, "Se": 72.0}, "how_its_cells_were_made": "A learned potential (a NEP) cooled 6 melts of about 100 atoms (starting temperature 1200 K) at 0.7 K/ps, under 0.3 GPa, and another, PET-MAD, annealed them. VASP, in r²SCAN+rVV10 without spin, then relaxed each glass's atoms and volume at 0 K. The melts were cooled under a load, which was chosen to bring six trial glasses near their measured densities. So fast a quench leaves more disorder than a real glass has, and the composition may really crystallise or unmix.", "cell": "Number 2 of 6. One cell's values scatter about the glass's.", "atoms_in_the_cell": {"Ge": 19, "S": 9, "Se": 72}, "structure": {"method": "A learned potential's quench, last relaxed in r²SCAN+rVV10 by our DFT code.", "cubic_cell_side_angstrom": 14.418, "positions_angstrom": {"Ge": [[7.62, 6.94, 9.98], [7.4, 13.12, 7.73], [1.9, 3.22, 5.03], [13.03, 12.74, 3.82], [5.44, 3.97, 5.38], [8.01, 1.43, 13.39], [0.9, 1.92, 8.31], [13.56, 10.35, 10.44], [13.82, 12.9, 0.78], [6.85, 14.1, 10.54], [3.9, 10.48, 4.62], [11.33, 0.72, 13.99], [13.85, 13.15, 8.54], [5.51, 10.32, 7.5], [10.62, 4.14, 12.99], [1.28, 7.42, 10.45], [4.83, 8.49, 10.57], [2.58, 4.28, 10.32], [11.25, 9.55, 12.28]], "S": [[9.69, 0.23, 12.58], [12.82, 13.62, 13.34], [5.45, 8.02, 0.63], [7.58, 10.91, 8.04], [2.9, 11.62, 2.98], [2.38, 9.27, 5.75], [4.44, 11.88, 6.28], [0.23, 12.28, 10.45], [2.9, 2.38, 9.21]], "Se": [[5.09, 11.52, 13.0], [12.47, 2.74, 13.45], [11.74, 6.35, 6.47], [0.67, 4.01, 11.7], [10.07, 10.99, 13.74], [0.07, 9.21, 3.0], [14.3, 14.36, 2.6], [4.56, 12.89, 2.23], [9.96, 3.02, 6.9], [13.86, 5.28, 3.42], [7.87, 2.26, 7.59], [1.44, 7.85, 4.34], [3.34, 5.05, 5.55], [4.07, 10.35, 9.36], [1.34, 14.12, 7.53], [12.21, 0.38, 8.84], [6.32, 4.0, 7.58], [5.74, 8.25, 6.3], [11.02, 6.3, 13.98], [3.66, 4.35, 13.83], [2.06, 6.8, 1.05], [10.03, 4.52, 3.42], [6.94, 8.48, 11.71], [14.27, 6.25, 11.97], [1.51, 12.12, 14.29], [7.92, 13.43, 5.42], [9.71, 7.73, 3.71], [3.16, 1.18, 5.17], [11.48, 13.97, 5.14], [5.41, 14.08, 8.64], [2.11, 6.0, 8.77], [4.54, 4.65, 11.67], [3.87, 2.19, 0.28], [8.73, 3.51, 14.26], [1.04, 3.62, 2.84], [14.26, 11.34, 5.34], [9.97, 12.3, 5.87], [6.39, 1.69, 11.68], [9.22, 9.85, 2.88], [1.7, 1.37, 14.26], [13.61, 9.41, 12.62], [10.64, 0.62, 1.85], [7.05, 0.55, 0.98], [6.93, 5.24, 4.05], [10.01, 2.48, 4.62], [0.17, 8.86, 8.92], [11.2, 10.66, 10.18], [13.61, 1.96, 9.97], [5.77, 11.4, 0.86], [1.05, 8.85, 0.81], [8.85, 13.58, 1.56], [12.88, 11.39, 7.22], [5.41, 6.74, 9.04], [8.94, 13.89, 9.38], [11.96, 7.74, 4.6], [6.87, 6.15, 0.49], [5.18, 1.92, 4.21], [10.23, 4.17, 10.64], [4.03, 7.59, 2.18], [12.34, 11.42, 1.92], [1.85, 13.96, 12.85], [5.94, 9.34, 4.19], [5.91, 4.68, 1.92], [7.04, 12.11, 11.84], [8.8, 7.73, 8.07], [0.07, 3.27, 6.53], [11.17, 7.73, 8.28], [2.95, 8.17, 12.0], [8.8, 9.49, 0.57], [12.02, 4.36, 2.21], [7.95, 4.68, 10.71], [10.22, 7.44, 12.03]]}}, "density": {"method": "The volume that VASP's r²SCAN+rVV10 gave after the learned potential's quench.", "known_error": "It was about 4% under the measured density in 32 chalcogenide glasses and films.", "g_per_cm3": 4.07}, "thermal_conductivity": {"method": "Calculated by the harmonic theory of Allen and Feldman, in r²SCAN+rVV10 without spin, by our plane-wave PAW DFT code. That relaxed the cell's atoms again at its volume, to 0.003 eV/Å, and found its force constants by perturbation theory, at 300 eV and Γ. They were interpolated to 4×4×4 wavevectors, with the long-ranged forces of the Born charges. A mode's diffusivity sums its couplings to the others by the heat flux, and we gave that sum's delta function a Gaussian's standard deviation of 0.39 meV, which is four spacings of the lower half of the modes. The modes have Bose–Einstein statistics, and the structure is frozen at every temperature. Anharmonicity, the long free paths of sound waves, any electrons' heat and a film's interfaces are left out.", "known_error": "It usually reads low, and it failed its check on changes. For about 35 chalcogenide glasses and films at room temperature, it gave a median of about 0.75 of the measured value, and 0.6 to 1.15 for eight in ten. Most bulk selenides read about 0.7, as did Ge₂Sb₂Te₅, the best-measured film, while one laboratory's films and two Te-rich glasses mostly read high. It followed the changes among bulk Ge–Ga–Se glasses, but among like tellurides it did worse than assuming none. Other temperatures are unchecked, and many such glasses soften or crystallise below 600 K.", "at_300_k_w_per_m_k": 0.139, "along_x_y_and_z_at_300_k_w_per_m_k": [0.135, 0.141, 0.139], "by_temperature_w_per_m_k": {"100 K": 0.127, "150 K": 0.133, "200 K": 0.136, "250 K": 0.138, "300 K": 0.139, "400 K": 0.14, "500 K": 0.14, "600 K": 0.14}}, "dielectric_response": {"method": "Perturbation theory in r²SCAN+rVV10 by our DFT code, on one shifted k-point, with the ions' part from the harmonic modes at Γ. One soft mode can dominate that part in a cell.", "known_error": "These weren't checked against measurements, and defect levels in a quenched cell's gap can inflate them. In 99 chalcogenide cells the electronic constant was a median 6% above that of a method in VASP, and the static one 9%.", "electronic_dielectric_constant": 6.54, "static_dielectric_constant": 8.14, "mean_born_charges_e": {"Ge": 2.42, "S": -1.32, "Se": -0.47}}, "run_times": ["r²SCAN+rVV10 relaxation, perturbation theory with a field and Allen–Feldman sums in our DFT code (100 atoms): 1,077 s on 16 vCPUs (AMD EPYC)."]}